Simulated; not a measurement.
{"formula": "WCo3", "space_group": "P-6m2", "property": "Bader charges", "method": {"name": "r²SCAN, with Bader's analysis of the density", "program": "our DFT code", "known_error": "In our tests on over 100 crystals, our DFT code's and VASP's mean charges of an element differed by 0.01 e in the median, and by about 0.3 e at most, in perchlorates, where our DFT code's match a calculation with all the electrons."}, "notes": ["Sites are numbered by element in the order of the structure's list, and are given only where an element's atoms differ by 0.05 e or more.", "A Bader charge is not an oxidation state: in a salt it's usually smaller, and in an alloy it also counts how the atoms share the space.", "Our own script averages the atoms' charges, and gives any maximum of the density on a bond between two like atoms of a non-metal or metalloid to those atoms.", "Electrons between the atoms, as in an electride, count as an atom's unless the density has a maximum there.", "The values leave out spin–orbit coupling.", "The remaining notes are on the crystal's structure and ground state.", "r²SCAN can give a metal moments that are too large, or that the real one lacks, and can choose the wrong order."], "values": {"mean_charges_e": {"W": 0.17, "Co": -0.06}, "charges_of_unlike_sites_e": {"Co1": 0.02, "Co2": -0.09}, "mean_basin_volumes_Å3": {"W": 14.5, "Co": 11.5}}, "structure": {"cell": {"a": 2.624, "c": 8.227}, "sites": [["W", "1a", 0, 0, 0], ["Co", "1b", 0, 0, 0.5], ["Co", "2h", "1/3", "2/3", 0.2674]], "relaxed_in": "r²SCAN", "starting_structure": "an ordered model of a disordered alloy, made by putting other elements into a structure from the Materials Project or the Crystallography Open Database and relaxing it with the learned potential PET-OMat"}, "ground_state": {"method": "r²SCAN", "program": "our DFT code", "energy_above_hull_meV_per_atom": 305, "magnetic_order": "antiferromagnetic"}, "notes_on_the_results": {"notes": ["The remaining notes are on the crystal's structure and ground state.", "Another structure of this formula, a measured one (COD 1524836) in space group P6_3/mmc, lies 217 meV per atom below the crystal."]}, "run_times": {"this_property": ["Our DFT code, r²SCAN single point with Bader charges (8 atoms, 2,500 k-points, spin-polarised): 37 s on 16 vCPUs (AMD EPYC)."]}}